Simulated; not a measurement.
{"formula": "La8P3Te3S", "space_group": "R-3m", "property": "electric field gradients and quadrupole couplings", "method": {"name": "r²SCAN+rVV10", "program": "dft", "known_error": "In our tests on 74 crystals, 83 quadrupole couplings of various elements lay typically 10% from the measured ones, and within 25% four times in five, though small ones can be far off."}, "notes": ["The gradients are for atoms at rest. Vzz is the tensor's principal value of largest size. A coupling is the size of eQVzz/h, for the isotope's tabulated quadrupole moment Q (Stone, IAEA, INDC(NDS)-0833, 2021). A site's number counts its element's sites in the structure's order.", "Spin–orbit coupling is left out, which can move the gradients at and beside Te. In our tests it moved some heavy elements' by next to nothing, and Bi's in Bi₂Se₃ by over half."], "caution": "Some of these results are doubtful; see the notes after them.", "values": {"sites": {"La1": {"Vzz_1e21_V_per_m2": 0.23, "asymmetry": 0.0, "Vzz_axis": "along c", "isotope": "139La", "quadrupole_coupling_size_MHz": 1.17, "highest_NQR_line_MHz": 0.25}, "La2": {"Vzz_1e21_V_per_m2": 7.55, "asymmetry": 0.08, "Vzz_axis": "towards a neighbouring S", "isotope": "139La", "quadrupole_coupling_size_MHz": 37.6, "highest_NQR_line_MHz": 8.05}, "P": {"Vzz_1e21_V_per_m2": 0.36, "asymmetry": 0.96}, "Te": {"Vzz_1e21_V_per_m2": -1.69, "asymmetry": 0.08}, "S": {"Vzz_1e21_V_per_m2": -0.12, "asymmetry": 0.0, "isotope": "33S", "quadrupole_coupling_size_MHz": 0.199, "highest_NQR_line_MHz": 0.1}}}, "structure": {"cell": {"a": 8.629, "c": 22.038}, "sites": [["La", "6c", 0, 0, 0.2386], ["La", "18h", 0.1642, 0.8358, 0.0937], ["P", "9d", 0.5, 0, 0.5], ["Te", "9e", 0.5, 0, 0], ["S", "3b", 0, 0, 0.5]], "relaxed_in": "r²SCAN+rVV10", "starting_structure": "a calculated one from the Alexandria database"}, "ground_state": {"method": "r²SCAN+rVV10", "program": "dft", "energy_above_hull_meV_per_atom": 56, "magnetic_order": "none"}, "notes_on_the_results": {"notes": ["At P, Te and S, a coarser mesh of k-points may change the gradient by up to a quarter, or by 0.04 × 10²¹ V/m² where it is small.", "Where the asymmetry is near 1, Vzz's sign and axis say little."]}, "run_times": {"this_property": ["r²SCAN+rVV10 single point with electric field gradients, 2 runs (15 atoms): 18 s (6×6×6 k-mesh) and 20 s (432 k-points) on 16 vCPUs (AMD EPYC)."]}}